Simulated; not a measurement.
{"material": "amorphous SiO₂/largely crystalline HfO₂ with an oxide layer of 75% Sc and 25% Ba", "family": "dipole layers between amorphous silica and largely crystalline hafnia", "design": {"dopant": "Ba", "codopant": "Sc", "share": 75}, "added_cations_1e14_per_cm2": {"Ba": 1.81, "Sc": 5.44}, "method": "Learned potentials made this structure. NEP89 quenched the two films, and PET-MAD relaxed them, and then, with every mass set to 25 u, melted the middle of the stack at 5000 K, held it at 3200 K for 4.5 ps, cooled it to 1400 K in 9 ps and then to 100 K, and relaxed it. r²SCAN at 500 eV (PAW, Γ point, dipole correction) then relaxed it for up to 12 steps, towards 0.12 eV/Å. Atoms tagged 0 stayed where the potentials put them, and those tagged 2 moved as one body. The undoped stacks' and crystalline oxides' values were calculated beforehand in the DFT code, with the same PAW files. A threshold shift is the vacuum step of a blank, which is the same stack with a layer of HfO₂, less this stack's.", "check_against_measurements": "This method missed its check: for six elements, differences between mean shifts were 0.32 V off, where 0.25 was allowed and predicting no change gives 0.44. That supports a large change's direction, and not its size. The other quantities are unchecked. No measured shift was compared for Ba. Measured with Sc alone, in other stacks: −0.05 V for a whole film of its oxide, with fixed charge taken out (Adachi et al., ECS Transactions 11(4), 157, 2007).", "limits": "There is no silicon channel, gate metal or fixed charge, and the layer was put at the interface by hand. The potentials have no explicit long-range electrostatics. PET-MAD's energies favour large dipoles more than r²SCAN's do, so it probably exaggerates differences between layers. The slab's free faces can set its gap. The melt's height is fixed by an assumed volume for each oxide, which the added thickness mostly repeats.", "note": "This is one small glass. Its step scatters from glass to glass by 0.6 to 1.2 V, depending on the layer, so only the mean of many is a prediction. A state's shares are as the DFT code divides it among the atoms, and another division would give other shares.", "zero_of_the_shifts": "The blank only adds HfO₂ to HfO₂, which should shift nothing, yet its vacuum step lies 0.26 ± 0.05 V from that of the stack with no layer, for an unknown cause. So the zero of these shifts is unsure by about that much, and those from the blank were mostly more negative than the measured ones.", "threshold_shift_of_all_cells_V": {"mean": -0.555, "standard_error": 0.081, "cells": 128, "mean_from_the_stack_with_no_layer": -0.291}, "r2SCAN": {"vacuum_step_hafnia_less_silica_eV": 0.534, "slab_gap_eV": 3.165, "highest_filled_state_shares": {"O": 0.95, "Si": 0.0, "Hf": 0.04, "Sc": 0.0, "Ba": 0.0}, "lowest_empty_state_shares": {"O": 0.24, "Si": 0.04, "Hf": 0.0, "Sc": 0.72, "Ba": 0.0}, "threshold_shift_V": -2.093, "largest_force_left_eV_per_angstrom": 0.351, "dopants": {"Ba": {"effective_coordination_number": 5.86, "oxygen_bond_angstrom": 2.706, "share_of_its_oxygens_on_Si": 0.62, "share_of_its_oxygens_on_Hf": 0.54}, "Sc": {"effective_coordination_number": 4.91, "oxygen_bond_angstrom": 2.09, "share_of_its_oxygens_on_Si": 0.67, "share_of_its_oxygens_on_Hf": 0.33}}, "Si_O_Si_bridges": 40, "oxygens_on_one_Si": 17, "O_O_bonds": 0}, "structure_from_the_learned_potentials": {"cell_angstrom": [10.5, 10.5, 29.0], "elements": "O O Si O O O O Si Si O O Si O O O Si O O Si Si Si O O Si O O O Si O O Si Si O O O O O Si Si O O O Si Si O O Si O O Si O O O O O O O O O Si O Si Si O O O O Si Si O O Si O Hf O Hf O Hf Hf O O Hf Hf O O O O Hf O O O O O O O Hf O Hf O Hf O Hf O O Hf O O Hf O O O Hf O Hf O O O O O Hf O O O Hf O O O O Hf Hf O Hf Hf Hf O O O Hf O O O O O Hf O Sc Sc Ba O Sc O Sc O O Sc O Ba O O Sc O O O", "tags": "0111010001010011100100100000110011000100101011101110101000011010111101111122111211212222112221121111121221112222222211111211121212211212222112221111111111111111111", "positions_angstrom": [[2.293, 9.936, 7.244], [6.91, 0.256, 10.737], [5.075, 7.002, 13.85], [0.572, 6.693, 13.472], [10.026, 10.475, 7.45], [10.055, 6.27, 16.1], [7.614, 9.796, 6.141], [3.198, 8.731, 6.65], [0.568, 2.601, 8.718], [4.208, 1.62, 12.518], [9.346, 1.275, 5.353], [3.537, 1.49, 11.071], [1.461, 1.271, 8.725], [9.196, 4.045, 5.484], [4.614, 10.057, 17.938], [6.251, 6.53, 9.843], [8.763, 7.008, 12.092], [6.15, 9.936, 8.296], [1.002, 10.329, 8.144], [6.242, 4.406, 14.656], [3.392, 6.002, 7.526], [3.493, 7.612, 7.803], [6.778, 5.257, 10.648], [0.441, 7.893, 5.85], [5.853, 1.203, 6.335], [0.282, 7.858, 7.491], [1.754, 5.787, 7.593], [6.083, 5.442, 6.792], [7.059, 7.912, 10.164], [4.353, 0.438, 10.122], [0.398, 6.431, 8.302], [9.341, 2.633, 6.273], [7.226, 4.764, 13.312], [3.725, 2.92, 10.334], [2.081, 8.043, 5.578], [0.166, 2.857, 7.176], [4.703, 9.292, 6.168], [2.956, 4.189, 9.734], [6.062, 10.117, 6.68], [10.09, 9.16, 5.269], [2.736, 5.286, 10.878], [6.029, 2.026, 8.796], [3.483, 6.631, 11.37], [9.2, 10.286, 6.044], [0.598, 9.84, 9.716], [1.451, 3.791, 9.285], [0.526, 0.752, 10.618], [9.614, 5.577, 7.706], [10.09, 0.46, 11.9], [4.596, 1.689, 14.107], [10.1, 2.05, 9.948], [6.267, 6.156, 8.235], [2.194, 6.282, 15.624], [4.55, 5.86, 6.325], [0.02, 0.88, 14.596], [10.116, 6.56, 5.338], [7.469, 5.895, 6.019], [5.995, 3.833, 6.796], [8.076, 2.392, 7.253], [5.872, 0.477, 9.513], [4.312, 8.31, 14.354], [9.087, 5.544, 6.129], [10.189, 10.354, 13.43], [3.85, 4.76, 8.496], [10.216, 9.043, 16.237], [8.098, 6.76, 14.614], [4.7, 6.933, 10.37], [1.042, 6.173, 16.718], [6.465, 2.39, 7.278], [5.675, 0.535, 14.412], [0.359, 6.586, 9.866], [7.7, 6.354, 13.097], [5.086, 4.819, 18.028], [8.214, 0.818, 19.624], [4.75, 0.58, 21.722], [8.242, 1.842, 23.301], [3.013, 9.936, 20.028], [1.311, 5.977, 19.662], [4.698, 9.873, 15.78], [6.488, 2.993, 23.73], [0.831, 9.154, 13.56], [6.424, 8.679, 18.296], [9.989, 4.427, 22.198], [5.2, 2.085, 17.811], [4.75, 5.83, 21.716], [9.996, 0.551, 23.675], [1.239, 0.585, 21.717], [4.744, 7.089, 23.298], [3.428, 1.366, 15.178], [6.5, 7.189, 19.785], [9.998, 8.242, 23.728], [8.246, 8.558, 21.915], [4.747, 8.556, 21.909], [6.407, 9.97, 19.983], [10.059, 1.969, 19.925], [4.743, 1.842, 23.301], [7.098, 4.158, 15.975], [4.703, 6.036, 19.554], [6.244, 8.834, 16.293], [6.56, 3.418, 18.37], [2.713, 9.303, 16.177], [1.24, 1.842, 23.3], [0.822, 1.921, 17.61], [1.239, 3.309, 21.908], [1.242, 7.093, 23.295], [2.885, 7.258, 19.832], [5.232, 3.219, 14.258], [9.996, 3.275, 18.425], [6.499, 0.552, 23.672], [4.742, 3.304, 21.906], [2.992, 5.8, 23.66], [9.995, 9.679, 22.201], [8.238, 5.835, 21.718], [2.991, 4.423, 22.196], [8.24, 3.308, 21.91], [1.234, 5.833, 21.715], [6.519, 2.016, 19.923], [2.947, 4.765, 20.022], [6.59, 4.663, 20.079], [9.871, 8.736, 18.314], [1.278, 7.331, 17.872], [2.993, 8.24, 23.726], [2.972, 1.926, 19.448], [4.756, 0.955, 19.502], [1.001, 4.863, 17.755], [6.493, 5.8, 23.674], [9.979, 7.192, 19.69], [6.493, 8.242, 23.731], [2.973, 8.696, 18.37], [6.498, 9.675, 22.204], [8.25, 0.584, 21.719], [1.3, 0.874, 19.598], [8.223, 6.106, 19.665], [6.491, 4.427, 22.2], [10.096, 4.625, 20.053], [9.99, 2.994, 23.728], [2.993, 0.55, 23.668], [8.244, 7.09, 23.302], [2.992, 2.991, 23.726], [1.169, 9.904, 18.197], [9.937, 9.924, 20.053], [1.245, 8.559, 21.904], [9.989, 5.801, 23.67], [2.996, 9.675, 22.201], [8.206, 9.905, 18.174], [0.363, 7.396, 11.654], [2.252, 7.653, 14.072], [3.155, 3.338, 17.063], [2.392, 7.77, 11.716], [9.79, 7.884, 14.64], [5.481, 5.85, 14.909], [7.483, 8.965, 11.691], [4.641, 7.535, 18.108], [1.972, 1.14, 11.25], [8.099, 5.934, 16.477], [8.406, 4.766, 18.112], [7.501, 3.048, 11.115], [8.816, 9.424, 13.394], [8.312, 2.238, 18.077], [1.051, 0.118, 16.177], [8.125, 7.38, 17.872], [6.365, 7.366, 12.882], [3.957, 6.274, 12.916]]}, "structure_after_r2SCAN": {"cell_angstrom": [10.5, 10.5, 29.0], "elements": "O O Si O O O O Si Si O O Si O O O Si O O Si Si Si O O Si O O O Si O O Si Si O O O O O Si Si O O O Si Si O O Si O O Si O O O O O O O O O Si O Si Si O O O O Si Si O O Si O Hf O Hf O Hf Hf O O Hf Hf O O O O Hf O O O O O O O Hf O Hf O Hf O Hf O O Hf O O Hf O O O Hf O Hf O O O O O Hf O O O Hf O O O O Hf Hf O Hf Hf Hf O O O Hf O O O O O Hf O Sc Sc Ba O Sc O Sc O O Sc O Ba O O Sc O O O", "tags": "0111010001010011100100100000110011000100101011101110101000011010111101111122111211212222112221121111121221112222222211111211121212211212222112221111111111111111111", "positions_angstrom": [[2.293, 9.936, 7.244], [6.79, 0.329, 10.763], [5.289, 6.658, 13.697], [0.777, 6.642, 13.32], [10.026, 10.475, 7.45], [10.244, 6.025, 15.739], [7.614, 9.796, 6.141], [3.198, 8.731, 6.65], [0.568, 2.601, 8.718], [4.127, 1.511, 12.366], [9.346, 1.275, 5.353], [3.421, 1.433, 10.958], [1.461, 1.271, 8.725], [9.196, 4.045, 5.484], [4.749, 9.74, 17.515], [6.414, 6.671, 9.82], [8.944, 7.241, 11.961], [6.15, 9.936, 8.296], [1.002, 10.329, 8.144], [6.454, 4.098, 14.338], [3.392, 6.002, 7.526], [3.493, 7.612, 7.803], [7.286, 5.598, 10.764], [0.441, 7.893, 5.85], [5.853, 1.203, 6.335], [0.282, 7.858, 7.491], [1.754, 5.787, 7.593], [6.083, 5.442, 6.792], [7.047, 8.113, 10.096], [4.236, 0.412, 9.967], [0.398, 6.431, 8.302], [9.341, 2.633, 6.273], [7.212, 4.46, 12.892], [3.622, 2.883, 10.268], [2.081, 8.043, 5.578], [0.166, 2.857, 7.176], [4.703, 9.292, 6.168], [2.909, 4.195, 9.706], [6.062, 10.117, 6.68], [10.09, 9.16, 5.269], [2.701, 5.323, 10.804], [6.029, 2.026, 8.796], [3.655, 6.494, 11.379], [9.2, 10.286, 6.044], [0.565, 9.832, 9.7], [1.391, 3.82, 9.281], [0.408, 0.732, 10.607], [9.614, 5.577, 7.706], [9.834, 0.57, 11.799], [4.721, 1.424, 13.872], [10.04, 2.039, 9.862], [6.267, 6.156, 8.235], [2.437, 5.935, 15.321], [4.55, 5.86, 6.325], [0.095, 0.758, 14.406], [10.116, 6.56, 5.338], [7.469, 5.895, 6.019], [5.995, 3.833, 6.796], [8.076, 2.392, 7.253], [5.802, 0.471, 9.503], [4.483, 7.945, 14.156], [9.087, 5.544, 6.129], [10.062, 10.307, 13.271], [3.85, 4.76, 8.496], [10.469, 8.761, 15.799], [8.318, 6.222, 14.085], [4.847, 6.737, 10.322], [1.219, 5.849, 16.344], [6.465, 2.39, 7.278], [5.767, 0.186, 13.918], [0.406, 6.588, 9.84], [7.782, 6.116, 12.459], [5.376, 4.518, 17.597], [8.45, 0.495, 19.21], [4.986, 0.26, 21.302], [8.478, 1.521, 22.881], [3.238, 9.617, 19.633], [1.534, 5.651, 19.262], [4.876, 9.576, 15.419], [6.724, 2.672, 23.31], [0.628, 9.098, 12.998], [6.663, 8.357, 17.872], [10.224, 4.107, 21.779], [5.449, 1.75, 17.398], [4.986, 5.509, 21.297], [10.231, 0.231, 23.255], [1.475, 0.265, 21.298], [4.98, 6.769, 22.878], [3.638, 1.026, 15.003], [6.731, 6.884, 19.367], [10.234, 7.922, 23.308], [8.482, 8.237, 21.495], [4.983, 8.236, 21.49], [6.623, 9.654, 19.536], [10.287, 1.654, 19.532], [4.979, 1.522, 22.881], [7.411, 3.751, 15.562], [4.959, 5.714, 19.133], [6.479, 8.596, 15.875], [6.813, 3.081, 17.957], [2.819, 8.98, 15.65], [1.476, 1.522, 22.88], [1.061, 1.607, 17.232], [1.475, 2.989, 21.489], [1.478, 6.772, 22.875], [3.115, 6.942, 19.46], [5.37, 2.923, 14.086], [10.214, 2.959, 18.037], [6.735, 0.231, 23.253], [4.978, 2.983, 21.486], [3.228, 5.48, 23.24], [10.231, 9.359, 21.782], [8.474, 5.515, 21.298], [3.227, 4.102, 21.776], [8.476, 2.988, 21.491], [1.47, 5.512, 21.295], [6.758, 1.7, 19.519], [3.182, 4.447, 19.557], [6.824, 4.35, 19.658], [10.094, 8.412, 17.883], [1.504, 7.014, 17.486], [3.228, 7.919, 23.306], [3.208, 1.604, 19.05], [4.992, 0.637, 19.095], [1.172, 4.539, 17.356], [6.729, 5.48, 23.254], [10.196, 6.872, 19.255], [6.728, 7.921, 23.312], [3.18, 8.352, 18.03], [6.734, 9.355, 21.784], [8.486, 0.264, 21.3], [1.529, 0.557, 19.201], [8.445, 5.788, 19.242], [6.727, 4.106, 21.781], [10.328, 4.312, 19.644], [10.226, 2.673, 23.308], [3.228, 0.23, 23.249], [8.48, 6.769, 22.882], [3.227, 2.671, 23.306], [1.417, 9.586, 17.786], [10.184, 9.603, 19.618], [1.481, 8.239, 21.484], [10.225, 5.481, 23.25], [3.232, 9.355, 21.781], [8.444, 9.585, 17.755], [0.608, 7.491, 11.591], [2.405, 7.579, 14.12], [3.395, 3.091, 16.756], [2.722, 7.721, 11.815], [9.768, 7.636, 14.222], [5.767, 5.548, 14.764], [7.426, 9.026, 11.815], [4.856, 7.222, 17.693], [1.853, 1.117, 11.229], [8.308, 5.577, 16.026], [8.643, 4.446, 17.695], [7.7, 2.868, 10.963], [8.648, 9.5, 13.399], [8.556, 1.902, 17.67], [1.247, -0.082, 15.855], [8.324, 7.059, 17.425], [6.495, 7.225, 12.722], [4.276, 5.835, 12.736]]}, "run_times": ["melt and quench of 2 cells with the learned potential PET-MAD, 64 runs (163 atoms): 2,089 to 5,390 s each on 4 vCPUs (AMD EPYC, Intel Xeon).", "r²SCAN relaxation, 128 runs (163 atoms): 116 to 1,160 s each on 16 vCPUs (AMD EPYC, Intel Xeon).", "HSE06 single point, 4 runs (163 atoms): 442 to 1,558 s each on 16 vCPUs (AMD EPYC, Intel Xeon)."]}